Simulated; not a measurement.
{"material": "amorphous SiO₂/largely crystalline HfO₂ with an oxide layer of 75% Nb and 25% Be", "family": "dipole layers between amorphous silica and largely crystalline hafnia", "design": {"dopant": "Nb", "codopant": "Be", "share": 25}, "added_cations_1e14_per_cm2": {"Be": 1.81, "Nb": 5.44}, "method": "Learned potentials made this structure. NEP89 quenched the two films, and PET-MAD relaxed them, and then, with every mass set to 25 u, melted the middle of the stack at 5000 K, held it at 3200 K for 4.5 ps, cooled it to 1400 K in 9 ps and then to 100 K, and relaxed it. r²SCAN at 500 eV (PAW, Γ point, dipole correction) then relaxed it for up to 12 steps, towards 0.12 eV/Å. Atoms tagged 0 stayed where the potentials put them, and those tagged 2 moved as one body. The undoped stacks' and crystalline oxides' values were calculated beforehand in the DFT code, with the same PAW files. A threshold shift is the vacuum step of a blank, which is the same stack with a layer of HfO₂, less this stack's.", "check_against_measurements": "This method missed its check: for six elements, differences between mean shifts were 0.32 V off, where 0.25 was allowed and predicting no change gives 0.44. That supports a large change's direction, and not its size. The other quantities are unchecked. No measured shift was compared for Be. No measured shift was compared for Nb.", "limits": "There is no silicon channel, gate metal or fixed charge, and the layer was put at the interface by hand. The potentials have no explicit long-range electrostatics. PET-MAD's energies favour large dipoles more than r²SCAN's do, so it probably exaggerates differences between layers. The slab's free faces can set its gap. The melt's height is fixed by an assumed volume for each oxide, which the added thickness mostly repeats.", "note": "This is one small glass. Its step scatters from glass to glass by 0.6 to 1.2 V, depending on the layer, so only the mean of many is a prediction. A state's shares are as the DFT code divides it among the atoms, and another division would give other shares.", "zero_of_the_shifts": "The blank only adds HfO₂ to HfO₂, which should shift nothing, yet its vacuum step lies 0.26 ± 0.05 V from that of the stack with no layer, for an unknown cause. So the zero of these shifts is unsure by about that much, and those from the blank were mostly more negative than the measured ones. This layer's mean shift is negative from the blank and positive from the stack with no layer, so the calculation doesn't show which way it moves a threshold.", "threshold_shift_of_all_cells_V": {"mean": -0.161, "standard_error": 0.064, "cells": 128, "mean_from_the_stack_with_no_layer": 0.104}, "r2SCAN": {"vacuum_step_hafnia_less_silica_eV": -1.529, "slab_gap_eV": 2.911, "highest_filled_state_shares": {"O": 0.93, "Si": 0.0, "Hf": 0.07, "Nb": 0.0, "Be": 0.0}, "lowest_empty_state_shares": {"O": 0.34, "Si": 0.0, "Hf": 0.05, "Nb": 0.61, "Be": 0.0}, "threshold_shift_V": -0.116, "largest_force_left_eV_per_angstrom": 1.055, "dopants": {"Be": {"effective_coordination_number": 3.42, "oxygen_bond_angstrom": 1.597, "share_of_its_oxygens_on_Si": 0.0, "share_of_its_oxygens_on_Hf": 0.86}, "Nb": {"effective_coordination_number": 4.62, "oxygen_bond_angstrom": 1.915, "share_of_its_oxygens_on_Si": 0.0, "share_of_its_oxygens_on_Hf": 0.83}}, "Si_O_Si_bridges": 45, "oxygens_on_one_Si": 6, "O_O_bonds": 0}, "structure_from_the_learned_potentials": {"cell_angstrom": [10.5, 10.5, 29.0], "elements": "O O O O O O Si Si Si O O O Si O Si Si Si Si O O O O O Si O O O Si O O Si O O O Si O O O Si O O Si O O O O O Si Si O Si O O O O O Si O O Si O Si O Si Si Si O O Si O O O O Hf Hf O Hf Hf O O Hf O O O Hf O O O O O O O Hf O Hf O O O O O Hf Hf O O O Hf Hf Hf O Hf O Hf O O O Hf O Hf O O O O O Hf O O O O O Hf O O Hf O Hf O O O Hf O O Hf Hf O Nb O Nb O Nb O Nb O O Be O Nb O O Nb O O O O O O Be O O O", "tags": "1100110000001101000110000111010110110110110000010000101110000101010101111222211212222121212221212122212221121111211212122121111222121111111122121111111111111111111111111", "positions_angstrom": [[0.504, 5.334, 12.053], [2.69, 5.917, 10.526], [2.245, 6.961, 5.834], [9.739, 0.756, 5.048], [1.424, 1.172, 11.084], [7.254, 10.2, 9.867], [4.377, 3.445, 6.616], [8.325, 4.834, 6.396], [2.793, 5.748, 6.763], [3.972, 4.904, 5.984], [1.731, 2.239, 8.686], [9.006, 8.667, 5.375], [4.263, 9.262, 11.206], [3.21, 9.933, 12.232], [6.05, 4.673, 8.624], [7.921, 0.453, 11.143], [5.438, 9.182, 6.452], [8.047, 7.608, 6.173], [8.058, 1.578, 6.818], [3.006, 3.155, 10.883], [3.818, 8.115, 10.156], [2.16, 9.079, 7.585], [0.265, 2.458, 6.624], [9.608, 6.411, 8.407], [4.755, 3.789, 8.176], [6.977, 3.883, 9.668], [1.939, 7.327, 12.745], [0.388, 10.432, 10.98], [3.973, 8.956, 5.777], [8.451, 4.221, 11.709], [6.451, 1.424, 6.696], [7.223, 1.892, 11.417], [3.148, 4.897, 12.788], [10.213, 9.863, 7.255], [9.89, 4.708, 11.03], [0.25, 3.473, 10.389], [1.187, 9.284, 5.177], [5.363, 5.934, 9.465], [3.896, 3.549, 12.209], [9.506, 5.06, 7.509], [9.522, 5.887, 9.94], [2.06, 5.87, 12.036], [5.422, 9.258, 8.095], [1.712, 4.614, 7.234], [3.032, 2.526, 6.502], [6.487, 8.022, 6.046], [5.645, 2.652, 5.984], [3.847, 6.604, 9.592], [9.346, 2.083, 5.958], [3.34, 6.514, 8.075], [2.411, 8.58, 6.049], [6.914, 4.845, 7.243], [5.45, 8.565, 12.059], [8.411, 7.38, 7.781], [0.658, 9.484, 9.709], [9.471, 0.662, 10.796], [1.613, 2.564, 10.271], [0.404, 7.352, 8.178], [8.251, 6.157, 5.459], [1.647, 2.975, 7.257], [6.047, 0.08, 5.892], [1.056, 8.523, 13.424], [5.942, 1.275, 8.229], [7.02, 3.485, 11.237], [10.173, 9.781, 5.634], [5.835, 10.437, 9.124], [8.738, 3.546, 5.474], [4.734, 0.031, 10.291], [0.667, 8.96, 8.199], [2.824, 8.616, 16.998], [0.458, 9.535, 12.312], [3.715, 2.371, 13.337], [8.287, 4.837, 15.633], [2.063, 4.379, 22.42], [9.06, 4.373, 22.426], [0.311, 0.238, 22.128], [0.316, 6.963, 23.521], [10.45, 10.151, 19.032], [9.026, 4.184, 20.324], [7.314, 5.488, 22.141], [3.108, 0.506, 13.885], [7.314, 0.239, 22.135], [5.566, 5.819, 23.952], [0.296, 2.96, 21.937], [3.812, 1.71, 23.521], [0.466, 5.259, 18.796], [2.061, 0.57, 23.938], [5.626, 8.39, 15.755], [5.56, 3.007, 23.906], [1.771, 9.821, 20.075], [2.071, 8.263, 23.884], [3.83, 8.212, 21.933], [0.308, 1.711, 23.52], [8.403, 7.842, 16.615], [3.821, 6.965, 23.521], [7.463, 10.083, 15.419], [9.067, 8.26, 23.898], [0.932, 3.097, 17.46], [2.067, 5.823, 23.944], [2.055, 3.01, 23.887], [5.567, 9.625, 22.416], [0.286, 6.922, 19.952], [9.063, 0.565, 23.946], [3.816, 0.239, 22.126], [5.571, 8.261, 23.896], [7.29, 5.154, 19.704], [0.859, 8.396, 16.264], [5.566, 4.374, 22.429], [5.992, 2.192, 19.898], [6.055, 0.574, 18.927], [1.254, 1.396, 15.025], [6.639, 8.964, 13.521], [5.558, 0.564, 23.944], [7.441, 3.993, 18.07], [2.17, 3.616, 20.169], [7.31, 1.711, 23.528], [3.834, 8.239, 19.308], [9.062, 9.624, 22.419], [9.046, 2.181, 16.12], [9.069, 5.817, 23.95], [3.82, 2.96, 21.94], [7.634, 9.783, 18.223], [3.818, 5.487, 22.136], [0.248, 3.352, 19.634], [4.951, 9.751, 17.685], [6.295, 6.917, 18.906], [5.439, 4.607, 20.306], [9.054, 3.008, 23.904], [7.308, 2.958, 21.943], [2.065, 9.629, 22.413], [8.653, 6.717, 19.964], [0.313, 5.486, 22.135], [4.706, 7.409, 17.498], [3.912, 0.957, 19.169], [1.854, 5.053, 17.196], [6.357, 1.458, 17.013], [4.154, 3.318, 17.785], [5.918, 9.595, 20.3], [4.172, 3.008, 19.815], [5.867, 6.012, 16.443], [0.31, 8.21, 21.935], [7.319, 6.965, 23.528], [7.444, 8.384, 19.735], [7.32, 8.209, 21.938], [5.682, 10.358, 15.951], [9.907, 10.091, 16.858], [7.536, 3.268, 16.393], [7.832, 10.051, 12.471], [7.44, 6.586, 15.671], [5.95, 3.389, 15.283], [0.339, 1.515, 16.553], [2.002, 9.334, 14.546], [2.837, 4.104, 15.6], [8.356, 9.489, 16.737], [5.519, 3.803, 11.892], [3.028, 9.843, 18.562], [3.437, 5.973, 17.798], [1.574, 0.329, 17.666], [4.218, 3.007, 15.982], [7.335, 7.135, 13.911], [3.898, 1.119, 15.818], [5.108, 10.356, 14.105], [0.372, 8.176, 18.396], [10.04, 1.578, 19.012], [9.162, 9.405, 20.334], [3.337, 7.52, 20.565], [2.096, 6.708, 20.547], [10.415, 8.099, 14.476], [1.023, 6.452, 16.222]]}, "structure_after_r2SCAN": {"cell_angstrom": [10.5, 10.5, 29.0], "elements": "O O O O O O Si Si Si O O O Si O Si Si Si Si O O O O O Si O O O Si O O Si O O O Si O O O Si O O Si O O O O O Si Si O Si O O O O O Si O O Si O Si O Si Si Si O O Si O O O O Hf Hf O Hf Hf O O Hf O O O Hf O O O O O O O Hf O Hf O O O O O Hf Hf O O O Hf Hf Hf O Hf O Hf O O O Hf O Hf O O O O O Hf O O O O O Hf O O Hf O Hf O O O Hf O O Hf Hf O Nb O Nb O Nb O Nb O O Be O Nb O O Nb O O O O O O Be O O O", "tags": "1100110000001101000110000111010110110110110000010000101110000101010101111222211212222121212221212122212221121111211212122121111222121111111122121111111111111111111111111", "positions_angstrom": [[0.6, 5.39, 12.064], [2.777, 5.848, 10.499], [2.245, 6.961, 5.834], [9.739, 0.756, 5.048], [1.614, 1.108, 11.057], [7.469, 10.244, 9.691], [4.377, 3.445, 6.616], [8.325, 4.834, 6.396], [2.793, 5.748, 6.763], [3.972, 4.904, 5.984], [1.731, 2.239, 8.686], [9.006, 8.667, 5.375], [4.438, 9.132, 11.211], [3.521, 9.843, 12.336], [6.05, 4.673, 8.624], [8.058, 0.43, 11.059], [5.438, 9.182, 6.452], [8.047, 7.608, 6.173], [8.058, 1.578, 6.818], [3.159, 3.119, 10.768], [3.82, 8.112, 10.129], [2.16, 9.079, 7.585], [0.265, 2.458, 6.624], [9.608, 6.411, 8.407], [4.755, 3.789, 8.176], [7.039, 3.89, 9.624], [2.269, 7.26, 12.717], [0.548, 10.394, 11.022], [3.973, 8.956, 5.777], [8.564, 4.19, 11.679], [6.451, 1.424, 6.696], [7.346, 1.866, 11.328], [3.24, 4.753, 12.74], [10.213, 9.863, 7.255], [10.008, 4.708, 11.037], [0.391, 3.453, 10.485], [1.187, 9.284, 5.177], [5.399, 5.944, 9.451], [4.048, 3.468, 12.099], [9.506, 5.06, 7.509], [9.6, 5.862, 9.937], [2.198, 5.798, 12.016], [5.422, 9.258, 8.095], [1.712, 4.614, 7.234], [3.032, 2.526, 6.502], [6.487, 8.022, 6.046], [5.645, 2.652, 5.984], [3.884, 6.599, 9.569], [9.346, 2.083, 5.958], [3.34, 6.514, 8.075], [2.411, 8.58, 6.049], [6.914, 4.845, 7.243], [5.569, 8.233, 11.98], [8.411, 7.38, 7.781], [0.679, 9.461, 9.717], [9.641, 0.668, 10.92], [1.728, 2.525, 10.271], [0.404, 7.352, 8.178], [8.251, 6.157, 5.459], [1.647, 2.975, 7.257], [6.047, 0.08, 5.892], [1.415, 8.459, 13.411], [5.942, 1.275, 8.229], [7.146, 3.463, 11.175], [10.173, 9.781, 5.634], [5.964, 10.412, 9.096], [8.738, 3.546, 5.474], [4.999, -0.075, 10.379], [0.667, 8.96, 8.199], [3.54, 8.87, 16.95], [0.724, 9.451, 12.342], [3.975, 2.194, 13.102], [9.341, 4.911, 15.427], [3.072, 4.436, 22.402], [10.07, 4.43, 22.408], [1.321, 0.295, 22.11], [1.326, 7.02, 23.503], [11.445, 10.287, 19.093], [10.031, 4.28, 20.286], [8.324, 5.546, 22.123], [3.66, 0.48, 13.946], [8.324, 0.296, 22.117], [6.575, 5.876, 23.934], [1.305, 3.017, 21.919], [4.822, 1.767, 23.503], [1.552, 5.363, 18.814], [3.071, 0.627, 23.92], [6.079, 8.544, 15.442], [6.569, 3.064, 23.887], [2.794, 9.893, 20.065], [3.081, 8.32, 23.866], [4.84, 8.269, 21.914], [1.317, 1.768, 23.502], [9.752, 7.994, 16.67], [4.83, 7.022, 23.502], [8.265, 10.089, 15.601], [10.076, 8.317, 23.88], [1.878, 3.24, 17.471], [3.076, 5.88, 23.926], [3.064, 3.067, 23.869], [6.576, 9.682, 22.398], [1.296, 6.993, 19.984], [10.072, 0.622, 23.928], [4.825, 0.296, 22.108], [6.58, 8.318, 23.878], [8.291, 5.252, 19.682], [1.535, 8.326, 16.329], [6.575, 4.431, 22.41], [7.025, 2.252, 19.835], [7.034, 0.653, 18.841], [2.049, 1.424, 15.081], [6.823, 8.715, 13.354], [6.567, 0.622, 23.925], [8.38, 4.206, 17.961], [3.167, 3.694, 20.197], [8.32, 1.768, 23.51], [4.828, 8.308, 19.198], [10.071, 9.681, 22.4], [9.901, 2.27, 16.208], [10.079, 5.874, 23.932], [4.83, 3.018, 21.921], [8.623, 9.862, 18.25], [4.828, 5.544, 22.118], [1.256, 3.455, 19.626], [5.933, 9.783, 17.551], [7.304, 7.006, 18.901], [6.457, 4.654, 20.292], [10.063, 3.065, 23.885], [8.318, 3.015, 21.924], [3.074, 9.686, 22.394], [9.664, 6.807, 19.989], [1.322, 5.543, 22.117], [5.853, 7.546, 17.372], [4.939, 1.047, 19.066], [2.948, 5.1, 17.208], [7.091, 1.682, 16.895], [4.897, 3.553, 17.881], [6.906, 9.699, 20.266], [5.177, 3.039, 19.826], [7.408, 6.602, 16.351], [1.32, 8.267, 21.917], [8.328, 7.022, 23.509], [8.446, 8.472, 19.751], [8.33, 8.266, 21.919], [6.476, 10.43, 15.78], [10.864, 10.269, 16.942], [8.474, 3.49, 16.291], [7.883, 9.928, 12.298], [8.961, 6.85, 15.404], [6.778, 3.709, 15.344], [1.214, 1.639, 16.652], [2.326, 9.284, 14.537], [3.793, 4.041, 15.594], [9.331, 9.614, 16.809], [5.658, 3.801, 11.844], [3.972, 9.92, 18.488], [4.589, 6.139, 17.414], [2.52, 0.617, 17.806], [5.191, 3.031, 16.124], [8.212, 7.377, 13.818], [4.73, 1.194, 15.781], [5.781, 10.457, 13.946], [1.31, 8.288, 18.454], [10.966, 1.702, 19.04], [10.145, 9.503, 20.348], [4.364, 7.642, 20.502], [3.133, 6.819, 20.519], [10.883, 7.821, 14.492], [1.961, 6.439, 16.257]]}, "run_times": ["melt and quench of 2 cells with the learned potential PET-MAD, 64 runs (169 atoms): 3,645 to 6,798 s each on 4 vCPUs (AMD EPYC).", "r²SCAN relaxation, 128 runs (169 atoms): 113 to 1,267 s each on 16 vCPUs (AMD EPYC, Intel Xeon).", "HSE06 single point, 4 runs (169 atoms): 490 to 841 s each on 16 vCPUs (AMD EPYC, Intel Xeon)."]}